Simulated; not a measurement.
{"formula": "RuSeS", "space_group": "P2_13", "property": "dielectric response", "method": {"name": "r²SCAN perturbation theory, at 0 K", "program": "dft", "known_error": "In our tests against measurements, in r²SCAN, electronic permittivities over 5, in transition metals' compounds, were typically 16% too high (12 crystals), and static ones under 20 in those compounds were 13% off (10, mostly measured at room temperature)."}, "notes": ["In our tests on crystals that have gaps under 1.5 eV and no Pb or Bi, the electronic permittivity was up to 40% off.", "The indices and the reflectance, at normal incidence, hold well below the gap and above the vibrations, and the polarisability is by Clausius and Mossotti's relation.", "Tensors have x along a and y in the plane of a and b, and a Born tensor is that of the atom at its site's listed position, with a row for each direction of the field.", "The listed frequencies are harmonic, at Γ and transverse, with each degenerate set given once. Stability away from Γ wasn't calculated.", "The static permittivity is for a cell that keeps its shape, so it leaves out any part from a piezoelectric strain."], "caution": "Some of these results are doubtful; see the notes after them.", "structure": {"cell": {"a": 5.804}, "sites": [["Ru", "4a", 0.008, 0.008, 0.008], ["Se", "4a", 0.3821, 0.3821, 0.3821], ["S", "4a", 0.6151, 0.6151, 0.6151]], "relaxed_in": "r²SCAN", "starting_structure": "a calculated one from the Materials Project"}, "values": {"static_permittivity": 19.3, "electronic_permittivity": 15.5, "ionic_permittivity": 3.8, "refractive_index": 3.93, "principal_refractive_indices": [3.935, 3.935, 3.935], "birefringence": 0.0, "reflectance_below_the_gap": 0.354, "electronic_polarisability_Å3_per_formula_unit": 9.66, "static_permittivity_tensor": [[19.3, 0, 0], [0, 19.3, 0], [0, 0, 19.3]], "electronic_permittivity_tensor": [[15.5, 0, 0], [0, 15.5, 0], [0, 0, 15.5]], "born_charges_e": [{"site": "Ru", "mean": -4.09, "tensor": [[-4.09, -0.64, -0.19], [-0.19, -4.09, -0.64], [-0.64, -0.19, -4.09]]}, {"site": "Se", "mean": 2.24, "tensor": [[2.24, 0.25, 0.23], [0.23, 2.24, 0.25], [0.25, 0.23, 2.24]]}, {"site": "S", "mean": 1.86, "tensor": [[1.86, 0.34, 0.11], [0.11, 1.86, 0.34], [0.34, 0.11, 1.86]]}], "infrared_active_frequencies_cm-1": [158, 209, 231, 251, 271, 344, 361, 368], "permittivity_that_each_adds": [0.0, 0.47, 0.01, 0.47, 1.28, 0.14, 1.27, 0.17], "other_optical_frequencies_cm-1": [154, 173, 223, 247, 336, 336], "highest_polar_longitudinal_frequency_cm-1": 382}, "ground_state": {"method": "r²SCAN", "program": "dft", "energy_above_hull_meV_per_atom": 18, "magnetic_order": "none"}, "notes_on_the_results": {"notes": ["The k-mesh may be coarse for the vibrations. It wasn't refined further, since a small error in their forces would change the static permittivity by under 4%.", "The least direct gap is only 1.02 eV in r²SCAN, whose gaps are usually too narrow, so the electronic permittivity and the figures that grow with it may be too large. In our tests r²SCAN's ε∞ was 7% above measurement in GaAs, but 29% in Cu₂O, whose band edge has d states.", "Of the 3.80 that the ions add to the mean permittivity, 1.28 comes from the vibration at 271 cm⁻¹ (kinetic energy 60% Se and 33% Ru), 1.27 from that at 361 cm⁻¹ (83% S and 16% Ru) and 0.47 from that at 209 cm⁻¹ (64% Ru and 34% Se). The polar vibrations' mean frequency, weighted by what each adds and taken over inverse squares, is 282 cm⁻¹.", "The lowest optical vibration's kinetic energy is 56% Ru and 39% Se, and the highest one's 89% S.", "The remaining notes are on the crystal's structure and ground state.", "At its size, the gap in r²SCAN is typically 20 to 40% too narrow, by our tests, and can be under half the real one."]}, "run_times": {"this_property": ["r²SCAN DFPT Γ-point phonons, permittivity and Born charges with their ground state (12 atoms, 108 k-points, further k-points of its own for the field's response): 2.1 min on 4 vCPUs (Intel Xeon 6975P-C)."]}}